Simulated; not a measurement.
{"formula": "LiErW2O8", "space_group": "P2/c", "property": "phonon spectrum", "method": {"name": "harmonic phonons by finite displacements in r²SCAN", "program": "Our DFT code for the forces and phonopy 4.13 for the interpolation, with our own scripts for the force constants and sums", "known_error": "In our tests of r²SCAN on insulators without moments, the highest optical frequency at Γ, without any longitudinal shift, was typically 1.3% from the measured one (91 crystals) and the entropy at 298 K 1.2% (62), with nine in ten within about 6 and 4%, but one soft polar mode was 30% too low."}, "notes": ["The force constants are from frozen waves at 8 distinct wavevectors, on a superlattice that is at least 9 Å across.", "The LO–TO splitting is from Born charges and ε∞ found by perturbation theory in our DFT code with r²SCAN.", "The optical frequencies at Γ are without the shift of the longitudinal modes.", "The sums over the modes are given whether or not the crystal survives to each temperature, and leave out anharmonicity and thermal expansion.", "The sums also lack the part of the 4f electrons that are held in the core.", "An instability between the calculated wavevectors could be missed, as could a weak one to a uniform strain.", "The Debye temperature is that of a Debye spectrum with the same mean frequency, and can lie far from the usual one, which rests on the sound waves.", "The dispersion's lines are in the reciprocal axes of the conventional cell, and run from Γ up to the wave that doubles the primitive cell. A point with * is interpolated, which is least sure for the lowest branches, and can make a real mode imaginary. At ζ = 0 the longitudinal modes have their shift for that direction. On a superlattice under 10 Å across, a low mode with * can be off by half or more, as one was in our test of HfVGe. Here the interpolation may well make the lowest modes too soft.", "Wavevectors q are in the reciprocal axes of the conventional cell.", "Our tests of these vibrations against measurement had no crystal with a partly filled 4f shell in the core.", "The values leave out spin–orbit coupling.", "The remaining notes are on the crystal's structure and ground state.", "Er is calculated as trivalent, with its 4f electrons held in the core, so their moment and levels are left out. Its PAW file is pslibrary's, regenerated with an added f projector that was set by agreement with VASP.", "The gap in r²SCAN is usually too narrow, but the 4f levels that are left out, above all Pr's and Tb's, can really lie inside a wide gap, and make the real one narrower still.", "The ground state's values with spin–orbit coupling are our DFT code's without it, plus the changes that VASP finds in r²SCAN, since our DFT code can't add it with our PAW files that hold 4f electrons in the core."], "caution": "Some of these results are doubtful; see the notes after them.", "structure": {"cell": {"a": 4.97, "b": 5.845, "c": 10.838, "beta": 114.23}, "sites": [["Li", "2e", 0, 0.2657, 0.25], ["Er", "2f", 0.5, 0.6892, 0.25], ["W", "4g", 0.2657, 0.181, 0.0169], ["O", "4g", 0.1513, 0.1079, 0.5964], ["O", "4g", 0.2275, 0.3739, 0.1354], ["O", "4g", 0.2848, 0.3675, 0.89], ["O", "4g", 0.35, 0.089, 0.3869]], "relaxed_in": "r²SCAN", "starting_structure": "a calculated one from the Materials Project"}, "values": {"has_imaginary_modes": false, "highest_frequency_cm-1": 936, "optical_frequencies_at_gamma_cm-1": [27, 47, 71, 78, 107, 110, 115, 117, 130, 140, 143, 147, 154, 159, 173, 210, 212, 215, 220, 231, 233, 234, 247, 252, 256, 275, 282, 282, 285, 285, 306, 309, 322, 322, 327, 329, 342, 350, 353, 364, 375, 389, 391, 430, 436, 437, 457, 470, 484, 488, 517, 549, 553, 571, 607, 699, 700, 719, 722, 724, 740, 789, 792, 797, 888, 893, 907, 922, 923], "highest_longitudinal_frequency_at_gamma_cm-1": 936, "frequencies_at_zone_boundary_cm-1": {"q = (0, 1/2, 0)": [20, 40, 45, 60, 79, 83, 98, 99, 103, 111, 121, 128, 135, 137, 146, 157, 163, 163, 198, 207, 219, 229, 233, 239, 243, 244, 247, 260, 273, 281, 285, 296, 300, 312, 318, 326, 327, 327, 338, 346, 351, 358, 387, 388, 392, 400, 400, 424, 437, 450, 481, 483, 484, 535, 550, 553, 584, 623, 690, 700, 723, 733, 745, 783, 789, 791, 813, 882, 892, 917, 927, 930], "q = (0, 0, 1/2)": [28, 28, 34, 34, 76, 76, 80, 80, 101, 101, 130, 130, 146, 146, 152, 152, 169, 169, 209, 209, 220, 220, 231, 231, 245, 245, 263, 263, 267, 267, 280, 280, 300, 300, 318, 318, 330, 330, 348, 348, 363, 363, 366, 366, 395, 395, 432, 432, 449, 449, 484, 484, 511, 511, 551, 551, 598, 598, 700, 700, 720, 720, 733, 733, 794, 794, 888, 888, 911, 911, 923, 923], "q = (1/2, 0, 0)": [40, 61, 62, 72, 79, 81, 90, 110, 112, 124, 126, 130, 133, 159, 169, 172, 177, 179, 195, 196, 199, 210, 229, 234, 235, 254, 257, 266, 274, 276, 277, 295, 298, 306, 309, 325, 330, 332, 336, 343, 352, 353, 359, 375, 375, 401, 414, 430, 442, 460, 473, 480, 498, 512, 552, 552, 600, 686, 687, 701, 737, 738, 740, 773, 780, 800, 830, 882, 892, 907, 907, 908], "q = (0, 1/2, 1/2)": [46, 46, 61, 61, 72, 72, 90, 90, 116, 116, 125, 125, 137, 137, 147, 147, 157, 157, 203, 203, 222, 222, 236, 236, 244, 244, 261, 261, 270, 270, 303, 303, 308, 308, 315, 315, 329, 329, 345, 345, 347, 347, 392, 392, 397, 397, 412, 412, 437, 437, 482, 482, 511, 511, 551, 551, 604, 604, 694, 694, 733, 733, 752, 752, 795, 795, 846, 846, 913, 913, 926, 926], "q = (1/2, 1/2, 1/2)": [48, 48, 72, 72, 80, 80, 110, 110, 120, 120, 124, 124, 142, 142, 165, 165, 174, 174, 208, 208, 214, 214, 225, 225, 246, 246, 264, 264, 278, 278, 292, 292, 304, 304, 308, 308, 325, 325, 330, 330, 368, 368, 376, 376, 404, 404, 419, 419, 439, 439, 490, 490, 500, 500, 550, 550, 627, 627, 682, 682, 731, 731, 758, 758, 809, 809, 834, 834, 896, 896, 918, 918], "q = (1/2, 1/2, 0)": [49, 51, 63, 71, 77, 95, 104, 105, 118, 120, 123, 132, 134, 152, 161, 162, 174, 185, 204, 207, 216, 221, 221, 221, 240, 257, 261, 266, 271, 276, 281, 295, 301, 309, 314, 318, 319, 326, 328, 338, 351, 359, 378, 387, 404, 407, 417, 425, 433, 446, 486, 489, 490, 507, 548, 552, 620, 640, 672, 687, 733, 735, 740, 785, 796, 799, 821, 864, 893, 899, 903, 926], "q = (1/2, 0, 1/2)": [50, 50, 72, 72, 77, 77, 90, 90, 124, 124, 134, 134, 142, 142, 170, 170, 179, 179, 198, 198, 208, 208, 229, 229, 239, 239, 262, 262, 271, 271, 291, 291, 302, 302, 320, 320, 328, 328, 341, 341, 355, 355, 363, 363, 389, 389, 422, 422, 450, 450, 479, 479, 504, 504, 552, 552, 631, 631, 696, 696, 734, 734, 752, 752, 820, 820, 842, 842, 901, 901, 908, 908]}, "dispersion_cm-1": {"(ζ, 0, 0)": {"ζ = 0": [0, 0, 0, 28, 47, 71, 78, 107, 110, 115, 117, 130, 140, 143, 147, 157, 159, 173, 210, 212, 215, 222, 231, 233, 234, 252, 253, 274, 275, 282, 282, 285, 305, 306, 312, 322, 327, 329, 340, 342, 350, 353, 368, 375, 391, 401, 430, 436, 438, 457, 477, 484, 488, 517, 549, 553, 607, 686, 699, 700, 722, 724, 740, 787, 792, 792, 797, 888, 899, 907, 922, 923], "ζ = 1/4*": [26, 41, 53, 66, 79, 80, 90, 92, 99, 118, 122, 136, 137, 140, 159, 161, 175, 180, 190, 198, 215, 220, 232, 235, 242, 244, 259, 265, 267, 276, 288, 290, 301, 309, 316, 319, 326, 329, 341, 343, 353, 360, 362, 373, 388, 393, 428, 428, 442, 456, 476, 491, 501, 502, 551, 553, 596, 678, 695, 708, 729, 732, 737, 778, 787, 799, 811, 886, 895, 903, 917, 919], "ζ = 1/2": [40, 61, 62, 72, 79, 81, 90, 110, 112, 124, 126, 130, 133, 159, 169, 172, 177, 179, 195, 196, 199, 210, 229, 234, 235, 254, 257, 266, 274, 276, 277, 295, 298, 306, 309, 325, 330, 332, 336, 343, 352, 353, 359, 375, 375, 401, 414, 430, 442, 460, 473, 480, 498, 512, 552, 552, 600, 686, 687, 701, 737, 738, 740, 773, 780, 800, 830, 882, 892, 907, 907, 908]}, "(0, ζ, 0)": {"ζ = 0": [0, 0, 0, 27, 56, 71, 78, 107, 110, 117, 119, 140, 141, 143, 147, 154, 159, 173, 212, 215, 217, 220, 233, 234, 235, 247, 253, 256, 280, 282, 282, 285, 285, 306, 309, 322, 322, 327, 331, 342, 353, 364, 372, 375, 389, 411, 430, 436, 437, 462, 470, 484, 488, 549, 553, 553, 571, 612, 699, 700, 719, 722, 740, 789, 792, 797, 798, 893, 907, 917, 922, 936], "ζ = 1/4*": [22, 31, 37, 48, 62, 71, 82, 103, 109, 116, 126, 133, 138, 141, 152, 155, 156, 166, 208, 213, 214, 226, 231, 236, 238, 246, 251, 267, 268, 277, 286, 286, 306, 306, 311, 315, 326, 329, 339, 344, 348, 369, 376, 381, 389, 404, 417, 431, 434, 456, 478, 484, 486, 544, 549, 553, 578, 617, 694, 700, 721, 727, 742, 787, 788, 794, 806, 886, 904, 913, 928, 932], "ζ = 1/2": [20, 40, 45, 60, 79, 83, 98, 99, 103, 111, 121, 128, 135, 137, 146, 157, 163, 163, 198, 207, 219, 229, 233, 239, 243, 244, 247, 260, 273, 281, 285, 296, 300, 312, 318, 326, 327, 327, 338, 346, 351, 358, 387, 388, 392, 400, 400, 424, 437, 450, 481, 483, 484, 535, 550, 553, 584, 623, 690, 700, 723, 733, 745, 783, 789, 791, 813, 882, 892, 917, 927, 930]}, "(0, 0, ζ)": {"ζ = 0": [0, 0, 0, 34, 47, 71, 78, 107, 115, 117, 119, 130, 140, 143, 147, 159, 169, 173, 210, 212, 215, 220, 231, 233, 234, 250, 253, 257, 275, 282, 282, 285, 289, 306, 322, 322, 327, 329, 342, 350, 353, 354, 372, 375, 391, 396, 430, 436, 440, 457, 484, 488, 502, 517, 549, 553, 592, 607, 699, 700, 720, 722, 724, 740, 792, 797, 888, 889, 907, 916, 922, 923], "ζ = 1/4*": [16, 19, 33, 43, 44, 73, 77, 102, 104, 112, 125, 129, 142, 147, 147, 157, 168, 172, 208, 213, 217, 220, 229, 233, 239, 249, 254, 261, 270, 276, 282, 283, 293, 307, 315, 322, 327, 335, 341, 353, 355, 358, 369, 373, 392, 396, 430, 434, 442, 456, 484, 486, 506, 516, 550, 552, 593, 604, 699, 700, 720, 721, 727, 738, 792, 796, 888, 888, 908, 914, 923, 923], "ζ = 1/2": [28, 28, 34, 34, 76, 76, 80, 80, 101, 101, 130, 130, 146, 146, 152, 152, 169, 169, 209, 209, 220, 220, 231, 231, 245, 245, 263, 263, 267, 267, 280, 280, 300, 300, 318, 318, 330, 330, 348, 348, 363, 363, 366, 366, 395, 395, 432, 432, 449, 449, 484, 484, 511, 511, 551, 551, 598, 598, 700, 700, 720, 720, 733, 733, 794, 794, 888, 888, 911, 911, 923, 923]}}, "density_of_states": {"bin_width_cm-1": 50, "percent_of_modes": [3, 7, 10, 7, 9, 9, 11, 7, 6, 5, 2, 3, 2, 3, 4, 3, 2, 3, 4]}, "mean_frequency_cm-1": 383, "mean_frequency_by_element_cm-1": {"Li": 290, "Er": 125, "W": 197, "O": 474}, "debye_temperature_of_the_mean_frequency_K": 735, "widest_gap_cm-1": 17, "branch_groups": [{"branches": 50, "range_cm-1": [0, 462], "kinetic_energy_percent": {"O": 54, "W": 22, "Er": 12, "Li": 12}}, {"branches": 6, "range_cm-1": [469, 554], "kinetic_energy_percent": {"O": 97}}, {"branches": 4, "range_cm-1": [571, 709], "kinetic_energy_percent": {"O": 94}}, {"branches": 12, "range_cm-1": [719, 936], "kinetic_energy_percent": {"O": 94}}], "zero_point_energy_meV_per_atom": 71.3, "vibrational_free_energy_meV_per_atom": {"50 K": 71, "100 K": 69, "200 K": 59, "298 K": 42, "600 K": -46, "1000 K": -217}, "vibrational_entropy_J_per_K_mol_atoms": {"50 K": 1.9, "100 K": 5.7, "200 K": 13.5, "298 K": 20.1, "600 K": 34.7, "1000 K": 46.7}, "isochoric_heat_capacity_J_per_K_mol_atoms": {"50 K": 3.3, "100 K": 8.0, "200 K": 14.7, "298 K": 18.4, "600 K": 22.7, "1000 K": 24.1}, "isochoric_specific_heat_at_298_K_J_per_g_K": 0.33, "mean_on_site_force_constant_N_per_m": {"Li": 37, "Er": 222, "W": 812, "O": 266}, "rms_displacement_along_one_axis_at_298_K_Å": null, "rms_displacement_along_one_axis_at_0_K_Å": null, "rms_displacement_by_axis_at_298_K_Å": null}, "ground_state": {"method": "r²SCAN", "program": "our DFT code", "energy_above_hull_meV_per_atom": 0, "magnetic_order_without_4f_moments": "none"}, "notes_on_the_results": {"notes": ["No mode is imaginary at the wavevectors that were calculated. Between them the interpolation dips to 7i cm⁻¹ in a few modes, which is probably its own error.", "The zone's boundary is listed only where a wave doubles the cell. The softest mode there has 53% of its kinetic energy on W, 23% on Er and 20% on O. Li moves furthest.", "The displacements are unsettled and may be far off, and the sums at 50 to 200 K are less sure than the rest, since they rest on the longest waves, which the interpolation makes too soft."]}, "run_times": {"this_property": ["Our DFT code, r²SCAN single point, 39 runs (24 atoms, 32 k-points): 24 to 43 s each on 4 vCPUs (AMD EPYC), summing to 24 min.", "Our DFT code, r²SCAN single point, 127 runs (48 atoms, 16 k-points): 11 to 25 s each on 16 vCPUs (AMD EPYC), summing to 39 min.", "Our DFT code, r²SCAN DFPT permittivity and Born charges with their ground state (24 atoms, 36 k-points): 2.0 min on 16 vCPUs (AMD EPYC).", "phonopy, phonon spectrum and thermal properties from given force constants (24 atoms): 6 s on 4 vCPUs (AMD EPYC).", "phonopy, phonon density of states from given force constants (24 atoms): 4 s on 4 vCPUs (AMD EPYC).", "phonopy, phonon dispersion from given force constants (24 atoms): 2 s on 4 vCPUs (AMD EPYC).", "Together these used 13 vCPU-hours."]}}